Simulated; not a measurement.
{"formula": "MnPt", "space_group": "P4/mmm", "property": "relaxed structure and ground state", "method": {"name": "vdW-DF3-opt2", "program": "VASP 6.6.1", "in_general": "The crystal is relaxed with density functional theory in VASP, a plane-wave PAW code, using vdW-DF3-opt2, a nonlocal van der Waals functional, with spin. DFT starts from a learned potential's guess (PET-MAD or PET-OMat) where that lies near the starting structure, and from the starting structure too where the guess goes far. A few collinear magnetic orders are tried wherever a moment survives, and the relaxation keeps the starting symmetry unless such an order lowers it. All this is at 0 K, for perfectly ordered crystals, without zero-point energy, spin–orbit coupling or a Hubbard U. VASP gives the energies, forces and stresses, and our own optimiser moves the atoms and the cell, with the stress corrected for the finite cutoff.", "caveats": ["This functional's exchange is a GGA's, which makes a magnetic insulator's gap far too narrow, or closes it. In our test rev-vdW-DF2 gave NiCl₂ 1.0 eV, where HSE06 gave 4.2."]}, "notes": ["This functional's exchange is a GGA's, which makes a magnetic insulator's gap far too narrow, or closes it. In our test rev-vdW-DF2 gave NiCl₂ 1.0 eV, where HSE06 gave 4.2."], "structure": {"cell": {"a": 2.782, "c": 3.692}, "sites": [["Mn", "1a", 0, 0, 0], ["Pt", "1d", 0.5, 0.5, 0.5]], "relaxed_in": "vdW-DF3-opt2", "starting_structure": "a measured one from the Crystallography Open Database", "before_relaxation": {"space_group": "P4/mmm", "cell": {"a": 2.83, "c": 3.66}, "sites": [["Mn", "1a", 0, 0, 0], ["Pt", "1d", 0.5, 0.5, 0.5]]}}, "values": {"volume_Å3_per_atom": 14.29, "density_g_per_cm3": 14.53, "formation_energy_eV_per_atom": -0.447, "band_gap_eV": 0.0, "magnetic_order": "antiferromagnetic", "net_spin_moment_μB_per_formula_unit": 0.0, "largest_atomic_spin_moment_μB": 3.6}, "measured": ["Measured at an unlisted temperature: a = 2.830 Å and c = 3.660 Å (Philosophical Magazine, Serie 8 10, 291, 1964; COD 1523307). The relaxed volume is 2.5% smaller."], "notes_on_the_results": {"notes": ["Relaxed MnPt: space group P4/mmm, 2 atoms in the primitive cell, 14.29 Å³ per atom, 14.53 g/cm³", "Neighbours: Mn has 8 Pt at 2.70 Å and 4 Mn at 2.78 Å [cuboctahedron]. Pt has 8 Mn at 2.70 Å and 4 Pt at 2.78 Å [cuboctahedron].", "Formation energy: −0.447 eV per atom, from antiferromagnetic fcc Mn (space group Fm-3m, not its usual form) and fcc Pt (space group Fm-3m).", "Magnetism: antiferromagnetic, with no net moment. Spins are opposed in all of the Mn–Mn pairs at 2.78 Å and in none at 3.69 Å. The spins form alternating (110) layers, 2.0 Å apart. The moments within atomic spheres, whose radii are about 0.4 of each atom's shortest bond and so grow with it, are Mn ±3.60 μB.", "This is the lowest state found from 20 collinear starts. On one structure from earlier in the search, far from the final one, rougher runs with fewer k-points give the states these energies in meV per Mn, by the share of Mn–Mn pairs that are opposed: this order (all at 2.78 Å and half at 3.27 Å), −201; all at 2.78 Å and none at 3.27 Å, −194; all at 2.78 Å and all at 3.27 Å, −149; half at 2.78 Å and half at 3.27 Å, −131; parallel, 0. With each relaxed and with the full k-points, this state lies 338 meV per Mn below parallel spins. The list leaves out further states, from −80 up.", "Band gap (vdW-DF3-opt2): none, so it is a metal. Its electrons could fill whole bands, but these overlap the next by at least 1.74 eV. The density of states at the Fermi level, averaged over about 0.1 eV, is 0.13 per eV per atom."]}, "run_times": {"this_calculation": ["VASP, vdW-DF3-opt2 single point, 33 runs (spin-polarised, light settings): from 17 s (2 atoms, 150 k-points) to 3.2 min (8 atoms, 384 k-points) on 16 vCPUs, summing to 29 min.", "The learned potential PET-OMat, finite-difference Hessian to precondition DFT's relaxation, 9 runs: from 8 s (2 atoms) to 13 s (4 atoms) on 4 vCPUs (Intel Xeon), summing to 92 s.", "VASP, vdW-DF3-opt2 relaxation, 9 runs (spin-polarised): from 98 s (4 atoms, 320 k-points, 2 steps) to 12 min (4 atoms, 336 k-points, 14 steps) on 16 vCPUs, summing to 33 min.", "VASP, vdW-DF3-opt2 single point with band energies (4 atoms, 1,936 k-points, bands at 194 k-points, spin-polarised): 2.5 min on 16 vCPUs (Intel Xeon).", "Together these used 17 vCPU-hours."]}}